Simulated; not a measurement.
{"material": "amorphous Nb₂O₅", "defect": "Sb in place of Nb", "method": "These results are calculated by density functional theory, in the hybrid HSE06 unless a key names another functional. The film is modelled by 6 periodic cells, with no surface, which were chosen from 8 for a low energy and a wide gap. First the learned potential PET-MAD-S 1.6 quenched them from the melt at about 60 K/ps, with springs to keep hot anions from pairing. r²SCAN then aged each by keeping whichever of over 100 local disturbances lowered it, and r²SCAN+rVV10 relaxed it to zero stress. Plain r²SCAN then relaxed its atoms once more. Each site is a random Nb atom of a cell. The film only relaxes about the defect, and isn't melted or annealed with it, so an impurity that was there during growth may be bonded otherwise. Our plane-wave PAW DFT code relaxed each charge at fixed volume and spin, first in r²SCAN (500 eV) from distorted starts and from the neighbouring charges' structures, and then in HSE06 (450 eV) from the best of those, at Γ. Spin–orbit coupling and zero-point motion are left out. Charged cells have Kumagai and Oba's correction, and vertical levels that of Gake et al., both in our own code, with the film's dielectric constants from perturbation theory in r²SCAN, at Γ in one to three of its cells.", "known_error": "In our tests, mostly on vacancies, H and main-group guests in oxides and nitrides, a site's thermodynamic level in HSE06 moved by 0.05 eV in VASP at the same structures (root mean square), by 0.2 in a cell four times as large, and by 0.2 with 60% more starts, which moved a mean of six sites by 0.1. Most hardly moved, and a few by 1 eV or more. Those starts moved HSE06's vertical levels by 0.4 eV, and formation energies in both HSE06 and r²SCAN by 0.2, apart from two sites in Si₃N₄. Where we compared them, HSE06's gaps of such cells lay from about 1.5 eV under measured ones (SiO₂ and AlN) to about 1 over (Nb₂O₅), so whether a level near an edge is in a real film's gap isn't settled.", "check_against_measurements": "In HSE06, eleven vertical levels in amorphous oxides were 0.9 eV from measured absorption, photoemission and detrapping energies (root mean square), which misses our bar of 0.6, though an absorption also has the attraction that these leave out. The error in a change was 1.2 eV, against 2.1 for predicting none. HSE06's thermodynamic levels in two silicate glasses failed against redox potentials in melts: under 80% of pairs were in order, and changes were worse than predicting none. A melt compensates each charge and these cells don't, and the errors follow the defect's charge, by about 1 eV for each unit.", "warnings": ["Some of these results are doubtful; see the notes after them."], "definitions": "A level is the Fermi level at which two relaxed charges are equal in energy, whatever barrier lies between them. A vertical level keeps the atoms of its first charge, and has no attraction between electron and hole. Each method's edges are its own highest filled and lowest empty levels of the same cell with nothing added. They can be tail states, and they and the film's own traps can lie on the miscoordinated atoms that a fast quench leaves. U is the level at which a charge gains an electron less that at which it loses one. It is given only at sites where every carrier is on or beside the defect, and the spin on the Sb changes in both steps with no bond between anions made or broken, so its mean needn't be the difference of the mean levels. A carrier counts as spread if under about half of it lies in a sphere of 15 atoms' volume. So small a cell can't hold a shallow, hydrogen-like state. A state with no unpaired electron is spin-restricted. Each method has its own state of each charge, which is the lowest that it found, except that one with a spread carrier has to be 0.7 eV lower to count, and one with a carrier trapped elsewhere 0.5 eV. Charges that weren't tried can be lower, as the film itself can trap further carriers. A bond is any contact within 0.45 Å of the covalent radii's sum that no third atom bridges at over 80°. Formation energies have the Fermi level at the method's own valence edge, and exchange atoms with rhombohedral Sb and bcc Nb. They leave out what the glass itself gained, where undoing the defect shows a gain. If the Sb held all the change, its formal valence would be the charge plus 5. An atom's spin or share is that in its Voronoi cell.", "charges_tried": ["+1", "0", "−1", "−2"], "site": "2 of 6", "place_angstrom": [3.63, 2.32, 9.85], "bonds_of_the_Nb_that_was_there_in_r2scan": "O at 1.83, O at 1.92, O at 1.98, O at 2.00, O at 2.02, O at 2.43 Å", "the_host_cells_atoms_by_number_of_bonds_in_r2scan": {"Nb": {"4": 1, "5": 5, "6": 20, "7": 4}, "O": {"2": 50, "3": 23, "4": 2}}, "structure_before_relaxing_made_from_the_r2scan_host": {"lattice_angstrom": [[11.391, -0.51, 0.042], [-0.488, 11.584, 0.526], [0.043, 0.534, 10.915]], "positions_angstrom": {"Nb1": [5.26, 10.96, 2.83], "Nb2": [8.76, 9.0, 11.28], "Nb3": [1.95, 8.01, 8.81], "Nb4": [6.69, 5.4, 1.23], "Nb5": [4.83, 7.76, 6.17], "Nb6": [0.37, 0.76, 4.22], "Nb7": [-0.12, 10.13, 8.88], "Nb8": [10.24, 8.6, 3.94], "Nb9": [6.65, 6.08, 8.39], "Nb10": [3.52, 9.68, 0.13], "Nb11": [10.43, 5.07, 1.25], "Nb12": [1.67, 3.04, 1.54], "Nb13": [6.79, 10.19, 5.58], "Nb14": [8.67, 8.37, 7.57], "Nb15": [6.38, 10.34, 8.86], "Nb16": [2.92, 10.44, 4.98], "Nb17": [6.58, 2.56, 7.84], "Nb18": [9.64, 4.57, 8.52], "Nb19": [7.45, 6.84, 4.54], "Nb20": [2.87, 5.06, 4.37], "Nb21": [8.82, 2.01, 4.93], "Nb22": [0.56, 8.46, 0.79], "Nb23": [5.5, 2.83, 3.35], "Nb24": [8.36, 11.47, 2.32], "Nb25": [11.1, 1.34, 9.71], "Nb26": [10.67, 5.27, 5.07], "Nb27": [3.59, 5.12, 7.64], "Nb28": [3.33, 1.75, 6.16], "Nb29": [3.07, 6.44, 1.17], "O30": [2.12, 3.67, 3.23], "O31": [10.57, 5.36, 3.07], "O32": [6.5, 6.59, 6.31], "O33": [5.41, 2.52, 9.53], "O34": [3.23, 4.17, 9.18], "O35": [8.13, 2.49, 6.68], "O36": [4.93, 9.71, 1.4], "O37": [3.04, 1.72, 8.12], "O38": [1.25, 2.47, 10.36], "O39": [4.11, 1.92, 4.41], "O40": [6.8, 0.62, 8.24], "O41": [-0.38, 12.03, 8.93], "O42": [7.72, 4.2, 8.6], "O43": [3.11, 11.46, 6.59], "O44": [9.39, 8.85, 9.34], "O45": [6.4, 5.88, 10.19], "O46": [10.06, 7.05, 0.84], "O47": [3.05, 3.86, 6.32], "O48": [1.02, 10.76, 4.89], "O49": [2.6, 4.69, 0.88], "O50": [3.16, 7.76, 10.23], "O51": [10.87, 7.31, 5.12], "O52": [7.07, 10.4, 3.59], "O53": [5.46, 1.19, 2.3], "O54": [9.95, 3.49, 4.77], "O55": [3.2, 8.7, 5.53], "O56": [7.1, 2.83, 4.18], "O57": [0.13, 9.07, 2.55], "O58": [0.27, 8.11, 9.55], "O59": [9.91, 10.48, 4.14], "O60": [1.52, 9.55, 7.83], "O61": [5.31, 2.24, 6.65], "O62": [1.63, 9.46, -0.65], "O63": [8.53, 4.79, 1.21], "O64": [10.33, 0.9, 5.34], "O65": [8.23, 8.64, 5.63], "O66": [2.51, 8.48, 1.42], "O67": [8.92, 9.64, 1.8], "O68": [7.43, 10.2, 10.33], "O69": [8.78, 7.67, 3.35], "O70": [0.76, 1.55, 2.6], "O71": [7.28, 0.09, 0.97], "O72": [0.87, 6.56, 0.96], "O73": [1.09, 5.4, 5.1], "O74": [6.99, 8.11, 8.61], "O75": [4.61, 4.4, 3.96], "O76": [5.0, 10.75, 4.81], "O77": [10.25, 2.72, 8.81], "O78": [8.63, 6.44, 7.97], "O79": [8.7, 5.75, 5.27], "O80": [7.81, 10.2, 7.48], "O81": [2.1, 6.42, 7.87], "O82": [5.89, 3.76, 1.67], "O83": [7.66, 0.34, 5.22], "O84": [1.57, 1.62, 5.44], "O85": [11.38, 3.4, 1.16], "O86": [4.6, 9.93, 9.5], "O87": [5.85, 8.23, 4.63], "O88": [6.75, 5.88, 3.15], "O89": [10.29, 5.29, 10.01], "O90": [3.28, 10.69, 3.16], "O91": [3.26, 12.01, 11.03], "O92": [10.66, 4.99, 7.04], "O93": [3.22, 2.21, 0.83], "O94": [5.49, 4.56, 7.73], "O95": [4.72, 6.9, 8.0], "O96": [9.01, 1.27, 3.03], "O97": [2.77, 6.39, 3.11], "O98": [7.49, 7.8, 11.74], "O99": [4.89, 6.36, 1.27], "O100": [3.78, 6.2, 5.74], "O101": [10.0, 0.47, 0.26], "O102": [10.79, 9.83, 10.94], "O103": [10.41, 9.2, 7.25], "O104": [5.49, 9.49, 6.96], "Sb105": [3.63, 2.32, 9.85]}}, "gap_in_hse06_ev": 4.24, "gap_in_r2scan_ev": 3.14, "levels": [{"charges": "+1/0", "above_valence_edge_in_hse06_ev": 1.26, "below_conduction_edge_in_hse06_ev": 2.98, "above_valence_edge_in_r2scan_ev": 0.57, "notes_on_hse06": ["Here a carrier lies mainly on the film's atoms beyond the defect's first neighbours at charge +1, in a trap that the film has anyway or that the defect made."]}, {"charges": "0/−1", "above_valence_edge_in_hse06_ev": 3.97, "below_conduction_edge_in_hse06_ev": 0.27, "above_valence_edge_in_r2scan_ev": 3.12}, {"charges": "−1/−2", "above_valence_edge_in_hse06_ev": 1.73, "below_conduction_edge_in_hse06_ev": 2.52, "above_valence_edge_in_r2scan_ev": 0.8}, {"charges": "0/−2", "above_valence_edge_in_hse06_ev": 2.85, "below_conduction_edge_in_hse06_ev": 1.39, "above_valence_edge_in_r2scan_ev": 1.96}], "vertical_levels": [{"from_charge": "−1", "to_charge": "0", "above_valence_edge_in_hse06_ev": 2.34, "below_conduction_edge_in_hse06_ev": 1.9}, {"from_charge": "−1", "to_charge": "−2", "above_valence_edge_in_hse06_ev": 4.12, "below_conduction_edge_in_hse06_ev": 0.12}], "u_by_charge_in_hse06_ev": {"−1": -2.24}, "states_in_hse06": [{"charge": "+1", "unpaired_electrons": 1, "carriers": "some trapped elsewhere in the film", "lowest_of_the_charges_tried_at_fermi_levels": "below 1.26 eV", "formation_energy_in_r2scan_ev": 4.57, "correction_included_in_hse06_ev": 0.04, "bonds_of_the_added_Sb": "O at 1.93, O at 1.96, O at 1.96, O at 1.97, O at 1.98, O at 2.10 Å", "atoms_with_most_spin": [{"atom": "O39", "spin": 0.73, "from_the_added_atom_angstrom": 5.5, "bonds": "Nb at 2.03, Nb at 2.11 Å"}, {"atom": "O75", "spin": 0.26, "from_the_added_atom_angstrom": 5.7, "bonds": "Nb at 1.90, Nb at 1.98 Å"}], "other_minima": [{"uncorrected_energy_over_this_in_hse06_ev": 0.36, "unpaired_electrons": 1}, {"uncorrected_energy_over_this_in_hse06_ev": 0.54, "unpaired_electrons": 1, "carriers": "on or beside the defect"}, {"uncorrected_energy_over_this_in_hse06_ev": 0.69, "unpaired_electrons": 1, "carriers": "on or beside the defect"}], "unpaired_electrons_tried_in_either_method": [1], "starts": {"HSE06": 4, "r²SCAN": 10}, "largest_force_ev_per_angstrom": 0.037, "relaxed_positions_of_atoms_that_moved_over_0.15_angstrom": {"Nb17": [6.44, 2.54, 7.98], "Nb23": [5.64, 2.91, 3.26], "Nb28": [3.25, 1.84, 6.26], "O38": [1.32, 2.34, 10.21], "O39": [4.11, 2.18, 4.36], "O43": [3.24, 11.66, 6.36], "O53": [5.47, 1.2, 2.45], "O59": [10.02, 10.38, 4.25], "Sb105": [3.39, 2.33, 9.89]}}, {"charge": "0", "unpaired_electrons": 0, "lowest_of_the_charges_tried_at_fermi_levels": "above 1.26 eV and below 2.85 eV", "formation_energy_in_r2scan_ev": 5.14, "bonds_of_the_added_Sb": "O at 1.93, O at 1.94, O at 1.96, O at 1.97, O at 1.98, O at 2.11 Å", "unpaired_electrons_tried_in_either_method": [0], "starts": {"HSE06": 1, "r²SCAN": 9}, "largest_force_ev_per_angstrom": 0.037, "relaxed_positions_of_atoms_that_moved_over_0.15_angstrom": {"Nb17": [6.46, 2.53, 8.01], "O36": [4.88, 9.86, 1.37], "O38": [1.3, 2.34, 10.17], "O91": [3.11, 12.06, 10.98], "Sb105": [3.38, 2.33, 9.83]}}, {"charge": "−1", "unpaired_electrons": 1, "carriers": "on or beside the defect", "formation_energy_in_r2scan_ev": 8.27, "correction_included_in_hse06_ev": 0.01, "bonds_of_the_added_Sb": "O at 1.97, O at 2.01, O at 2.06, O at 2.13, O at 2.13 Å", "atoms_with_most_spin": [{"atom": "Sb105", "spin": 0.31}, {"atom": "O93", "spin": 0.17, "from_the_added_atom_angstrom": 2.1, "bonds": "Nb at 1.84, Sb at 2.13 Å"}, {"atom": "O37", "spin": 0.11, "from_the_added_atom_angstrom": 2.0, "bonds": "Nb at 1.89, Sb at 2.01 Å"}], "other_minima": [{"uncorrected_energy_over_this_in_hse06_ev": 0.57, "unpaired_electrons": 1, "carriers": "some trapped elsewhere in the film"}], "unpaired_electrons_tried_in_either_method": [1], "starts": {"HSE06": 2, "r²SCAN": 10}, "largest_force_ev_per_angstrom": 0.036, "relaxed_positions_of_atoms_that_moved_over_0.15_angstrom": {"O38": [1.08, 2.52, 10.51], "O59": [9.99, 10.37, 4.29], "O91": [3.4, 11.97, 11.08], "O93": [3.14, 2.16, 1.03], "O101": [9.83, 0.5, 0.16]}}, {"charge": "−2", "unpaired_electrons": 0, "carriers": "on or beside the defect", "lowest_of_the_charges_tried_at_fermi_levels": "above 2.85 eV", "formation_energy_in_r2scan_ev": 9.07, "correction_included_in_hse06_ev": -0.07, "bonds_of_the_added_Sb": "O at 1.97, O at 1.99, O at 2.00 Å", "unpaired_electrons_tried_in_either_method": [0, 2], "starts": {"HSE06": 1, "r²SCAN": 31}, "largest_force_ev_per_angstrom": 0.036, "relaxed_positions_of_atoms_that_moved_over_0.15_angstrom": {"Nb1": [5.79, 10.88, 2.73], "Nb3": [2.14, 8.13, 8.79], "Nb4": [6.8, 5.38, 1.1], "Nb5": [4.35, 8.01, 5.93], "Nb7": [0.15, 10.51, 9.26], "Nb8": [9.78, 8.64, 3.84], "Nb9": [6.1, 5.85, 8.36], "Nb10": [3.52, 10.04, 0.62], "Nb11": [10.51, 5.03, 1.06], "Nb12": [1.89, 3.04, 1.65], "Nb13": [6.87, 10.13, 5.7], "Nb14": [9.31, 8.77, 7.45], "Nb15": [5.97, 9.64, 8.96], "Nb16": [3.09, 10.98, 4.48], "Nb17": [6.67, 1.63, 7.3], "Nb18": [9.63, 4.88, 8.45], "Nb19": [7.11, 6.49, 4.66], "Nb22": [0.6, 8.53, 0.98], "Nb23": [5.38, 2.68, 3.12], "Nb24": [8.85, 11.51, 2.32], "Nb25": [11.47, 1.93, 9.87], "Nb26": [10.58, 5.41, 4.88], "Nb27": [2.51, 4.96, 7.67], "Nb28": [3.37, 1.52, 6.23], "O30": [1.7, 3.96, 3.35], "O32": [6.15, 6.21, 6.47], "O33": [6.11, 2.53, 8.84], "O34": [1.53, 3.9, 8.72], "O36": [5.2, 9.56, 1.58], "O37": [3.45, 1.8, 8.1], "O38": [1.58, 2.52, 10.93], "O39": [3.95, 1.28, 4.19], "O40": [6.44, -0.07, 8.05], "O41": [-0.12, 12.5, 9.34], "O42": [7.76, 4.89, 8.22], "O44": [9.55, 9.27, 9.36], "O45": [6.38, 5.45, 10.29], "O47": [2.73, 3.85, 6.2], "O48": [1.21, 10.95, 4.65], "O50": [2.96, 7.35, 10.18], "O51": [10.57, 7.41, 5.02], "O52": [7.39, 10.45, 3.76], "O53": [5.76, 1.05, 2.16], "O55": [3.19, 9.03, 5.01], "O56": [7.01, 2.61, 4.09], "O57": [-0.03, 8.93, 2.67], "O58": [0.51, 8.59, 9.86], "O59": [10.07, 10.6, 3.77], "O60": [1.78, 10.03, 8.45], "O61": [5.31, 2.12, 6.24], "O62": [1.68, 10.1, 0.06], "O64": [10.22, 0.81, 5.21], "O65": [8.71, 9.19, 5.57], "O66": [2.6, 8.35, 1.42], "O67": [8.88, 9.46, 1.88], "O68": [7.2, 9.75, 10.26], "O69": [8.31, 7.61, 3.55], "O70": [0.72, 1.72, 2.76], "O71": [7.72, -0.11, 0.95], "O72": [0.85, 6.59, 1.12], "O73": [0.99, 5.67, 5.14], "O74": [6.14, 7.63, 8.78], "O75": [4.34, 3.98, 4.09], "O76": [5.15, 10.68, 4.58], "O77": [10.19, 3.09, 9.09], "O78": [9.32, 7.04, 7.83], "O80": [7.63, 9.67, 7.63], "O81": [1.53, 6.61, 7.87], "O83": [7.53, 0.3, 5.58], "O84": [1.54, 1.55, 5.61], "O86": [4.35, 9.74, 10.0], "O87": [6.02, 8.17, 4.87], "O88": [6.57, 5.64, 3.2], "O89": [10.37, 5.6, 10.0], "O90": [3.31, 10.8, 2.65], "O91": [4.01, 12.28, 11.0], "O92": [10.56, 4.87, 6.94], "O93": [3.5, 2.39, 1.96], "O94": [4.3, 5.09, 8.36], "O95": [3.67, 8.15, 7.7], "O97": [3.04, 6.33, 3.15], "O98": [7.58, 7.63, 11.64], "O100": [3.52, 6.32, 5.84], "O101": [10.35, 0.63, 0.31], "O102": [10.78, 9.95, 11.18], "O103": [10.9, 9.77, 7.43], "Sb105": [4.32, 2.51, 9.75]}}], "notes_on_the_results": {"warnings": ["A later check found that this learned potential's quench tends to leave Nb₂O₅ too open. We haven't tested how that affects the defects."]}}